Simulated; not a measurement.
{"formula": "Li2O2", "space_group": "C2/m", "property": "band gap under pressure", "method": {"name": "r²SCAN, from cells of slightly less and more volume with the shape and atoms relaxed, at 0 K", "program": "dft", "known_error": "In our tests of r²SCAN on nine mostly stiff crystals without moments, the gap's dE/d ln V was on average 1.0 eV from the measured one and its dE/dP 7 meV per GPa, though a soft crystal's error per GPa can be many times that."}, "notes": ["The remaining notes are on the crystal's structure and ground state.", "The gap in r²SCAN is typically 20 to 30% too narrow, by our tests."], "caution": "The crystal's structure or ground state is in some doubt; see the notes after the results.", "values": {"gap_slope_with_pressure_meV_per_GPa": 32.4, "gap_slope_with_log_volume_eV": -2.35, "least_direct_gap_slope_with_log_volume_eV": -2.27, "hydrostatic_bulk_modulus_GPa": 72.6}, "measured": ["Measured on Li2O2 (P63/mmc): bulk modulus 94.77 GPa (powder, synchrotron XRD in a diamond anvil cell to 57 GPa)."], "structure": {"cell": {"a": 5.631, "b": 3.473, "c": 3.885, "beta": 112.48}, "sites": [["Li", "4i", 0.2167, 0, 0.2509], ["O", "4i", 0.1133, 0, 0.6837]], "relaxed_in": "r²SCAN", "starting_structure": "a calculated one from the Alexandria database"}, "ground_state": {"method": "r²SCAN", "program": "dft", "energy_above_hull_meV_per_atom": 22, "band_gap_eV": 3.28, "magnetic_order": "none"}, "notes_on_the_results": {"notes": ["With 2% less and more volume (steps of 0.02 in ln V), and the shape and atoms relaxed, the pressure changes by +1.52 and −1.39 GPa, which is a bulk modulus of 72.6 GPa. Each 1% of volume changes a by 0.38%, b by 0.30% and c by 0.30%, and the angles too.", "The r²SCAN gap changes by +48 meV when squeezed and by −46 meV when stretched, so dE/d ln V is −2.35 eV and dE/dP is 32.4 meV per GPa.", "The least direct gap changes by +47 meV when squeezed and by −44 meV when stretched, so its dE/d ln V is −2.27 eV and its dE/dP is 31.3 meV per GPa.", "The remaining notes are on the crystal's structure and ground state.", "The crystal lies 22 meV per atom above another structure of this formula, one from the Materials Project in space group P6_3/mmc."]}, "run_times": {"this_property": ["r²SCAN relaxation in a fixed cell, 7 runs (4 atoms, 1,089 k-points): from 7 s (1 step) to 12 s (4 steps) on 4 vCPUs (AMD EPYC), summing to 66 s.", "r²SCAN single point with band energies, 3 runs (4 atoms): from 5 s (245 k-points, bands at 196 k-points) to 5 s (240 k-points, bands at 156 k-points) on 4 vCPUs (AMD EPYC), summing to 15 s.", "Together these used 5.4 vCPU-minutes."]}}